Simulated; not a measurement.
{"formula": "WMo2Se4S2", "space_group": "P3m1", "property": "Bader charges", "method": {"name": "r²SCAN+rVV10, with Bader's analysis of the density", "program": "our DFT code", "known_error": "In our tests on over 100 crystals, our DFT code's and VASP's mean charges of an element differed by 0.01 e in the median, and by about 0.3 e at most, in perchlorates, where our DFT code's match a calculation with all the electrons."}, "notes": ["A Bader charge is not an oxidation state: in a salt it's usually smaller, and in an alloy it also counts how the atoms share the space.", "Our own script averages the atoms' charges, and gives any maximum of the density on a bond between two like atoms of a non-metal or metalloid to those atoms.", "The values leave out spin–orbit coupling."], "caution": "The crystal's structure or ground state is in some doubt; see the notes after the results.", "values": {"mean_charges_e": {"W": 1.48, "Mo": 1.04, "Se": -0.52, "S": -0.75}, "mean_basin_volumes_Å3": {"W": 13.2, "Mo": 13.6, "Se": 24.2, "S": 23.0}}, "structure": {"cell": {"a": 3.255, "c": 19.965}, "sites": [["W", "1a", 0, 0, 0], ["Mo", "1a", 0, 0, 0.3498], ["Mo", "1b", "1/3", "2/3", 0.6801], ["Se", "1a", 0, 0, 0.5962], ["Se", "1a", 0, 0, 0.7639], ["Se", "1b", "1/3", "2/3", 0.2659], ["Se", "1b", "1/3", "2/3", 0.4337], ["S", "1b", "1/3", "2/3", 0.0769], ["S", "1b", "1/3", "2/3", 0.9231]], "relaxed_in": "r²SCAN+rVV10", "starting_structure": "a calculated one from the Alexandria database"}, "ground_state": {"method": "r²SCAN+rVV10", "program": "our DFT code", "energy_above_hull_meV_per_atom": 21, "magnetic_order": "none"}, "notes_on_the_results": {"notes": ["The remaining notes are on the crystal's structure and ground state.", "At its size, the gap in r²SCAN+rVV10 is typically 20 to 40% too narrow, by our tests, and can be under half the real one."]}, "run_times": {"this_property": ["Our DFT code, r²SCAN+rVV10 single point with Bader charges (9 atoms, 288 k-points): 27 s on 4 vCPUs (AMD EPYC)."]}}